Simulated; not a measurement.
{"property": "segregation of a dopant, solute or vacancy to a planar fault", "host": "Cu", "host_structure": "fcc", "fault": "coherent twin boundary on (1 1 1)", "guest": "Si on a site of Cu", "series": ["Guests on sites of Cu at the coherent twin boundary on (1 1 1) in fcc Cu"], "definition": "A segregation energy is that of the cell with the guest at a site, less that with it at the reference, 8.3 Å from the fault's middle. A negative one means that the fault binds the guest.", "method": "r²SCAN, with plane waves and PAW, in a fixed periodic cell of 192 sites, in which the faults lie 17 Å apart and the guest 8.8 Å from its images. The learned potential PET-MAD, which knows no charge, relaxed 15 starts, with the guest or its neighbours pushed off each site. r²SCAN relaxed every atom, from each ideal site, keeping each start's symmetry. The plane waves faded out smoothly about a cutoff of 450 eV, with Gaussian smearing of 0.2 eV, and energies are taken to zero width. It was relaxed on 4×4×1 k-points, and its energy is on 7×7×2. The DFT code's search for lower electronic states ran on each final structure, on the coarser mesh, and included magnetic ones. PBEsol and RPBE repeated the main sites as single points on r²SCAN's structures, at 360 and 360 eV. The structures were scaled by 0.997 for PBEsol and 1.027 for RPBE, which brings the pure host to that functional's own volume. There is no spin–orbit coupling, and no vibration or temperature. Neighbours are listed out to 3.08 Å, or to 1.22 times the nearest one's distance if that is more.", "known_errors": "No segregation energy has been checked directly. The changes that they imply in an intrinsic fault's energy missed their check against four measured alloys of Cu and Ag, with 5 to 10% of solute: all fell, as measured, but the median error was 75% (8 mJ/m²), and the three of Cu fell too far. Wider or longer cells, or denser k-meshes, moved the energies of ten substitutional solutes in nonmagnetic elemental metals by 0.005 eV (5%) on average, and at most by 0.02. Larger cells weren't tried in compounds. A search with three times the starts and no symmetry changed one of 13 cases drawn at random, none of them an interstitial, by over 0.01 eV. That was Ni in TiN, by 0.06, which can leave its site in several directions. A metal's expansion is an estimate, corrected by the finer mesh's stress and a guessed stiffness, and can differ by 0.05 Å from its relaxed structure's.", "segregation_energy_on_the_site_nearest_the_fault's_middle_eV": {"r2SCAN": -0.07, "PBEsol": -0.068, "RPBE": -0.056}, "agreement": "The methods agree on the sign. They span 0.014, or 22% of their mean size.", "sites": [{"height_ang": 0.0, "segregation_energy_eV": {"r2SCAN": -0.07, "PBEsol": -0.068, "RPBE": -0.056}, "r2SCAN": {"without_the_guest": {"stacking": "hexagonal", "neighbours_ang": "12 Cu at 2.530", "bader_charge_e": 0.0}, "neighbours_ang": "12 Cu at 2.520", "move_off_the_site_ang": 0.0, "bader_charge_e": 0.09, "segregation_on_the_coarser_mesh_eV": -0.059}}, {"height_ang": -2.07, "segregation_energy_eV": {"r2SCAN": -0.043, "PBEsol": -0.045, "RPBE": -0.031}, "r2SCAN": {"without_the_guest": {"stacking": "cubic", "neighbours_ang": "9 Cu at 2.528, 3 Cu at 2.532", "bader_charge_e": 0.0}, "neighbours_ang": "9 Cu at 2.520, 3 Cu at 2.527", "move_off_the_site_ang": 0.01, "bader_charge_e": 0.1, "segregation_on_the_coarser_mesh_eV": -0.03}}, {"height_ang": -4.13, "segregation_energy_eV": {"r2SCAN": -0.008}, "r2SCAN": {"without_the_guest": {"stacking": "cubic", "neighbours_ang": "12 Cu at 2.528", "bader_charge_e": 0.0}, "neighbours_ang": "12 Cu at 2.520", "move_off_the_site_ang": 0.0, "bader_charge_e": 0.1, "segregation_on_the_coarser_mesh_eV": -0.007}}, {"height_ang": -6.2, "segregation_energy_eV": {"r2SCAN": -0.002}, "r2SCAN": {"without_the_guest": {"stacking": "cubic", "neighbours_ang": "12 Cu at 2.528", "bader_charge_e": 0.0}, "neighbours_ang": "12 Cu at 2.520", "move_off_the_site_ang": 0.0, "bader_charge_e": 0.1, "segregation_on_the_coarser_mesh_eV": -0.007}}, {"height_ang": -8.26, "role": "the reference", "stands_at_eV": 0.0, "r2SCAN": {"without_the_guest": {"stacking": "cubic", "neighbours_ang": "12 Cu at 2.528", "bader_charge_e": 0.0}, "neighbours_ang": "12 Cu at 2.520", "move_off_the_site_ang": 0.0, "bader_charge_e": 0.1}}], "change_in_the_fault's_energy_for_each_percent_of_those_sites_mJ_per_m2": {"about": "It's an estimate for dilute guests spread at random, with no segregation. One part sums the energies on the 5 atomic planes of Cu nearest the fault, and is uncertain by about 0.7, from the reference alone. The other is from the fault's own stress, as each per cent changes the lattice by +0.022%, taken as alike along all axes.", "r2SCAN": -4.9, "its_parts": {"from_the_sites": -4.9, "from_the_lattice": 0.0}}, "relaxation_volume_at_the_reference_from_the_cell's_pressure_r2SCAN_ang3": 0.8, "clean_fault_r2SCAN": {"energy_mJ_per_m2": 24.3, "expansion_along_the_normal_ang": 0.01, "volume_for_each_site_ang3": 11.43}, "perfect_crystal_r2SCAN": {"space_group": "Fm-3m (225)", "unstrained_cell_to_which_the_indices_refer": {"a_ang": 3.576, "b_ang": 3.576, "c_ang": 3.576, "alpha": 90.0, "beta": 90.0, "gamma": 90.0}, "bulk_modulus_at_fixed_shape_and_sites_GPa": 162}, "structures_r2SCAN": {"about": "The atoms are those nearest the guest, in Å from it, with z along the fault's normal.", "cell_ang": [[7.585, -4.379, 0.0], [0.0, 8.759, 0.0], [0.0, 0.0, 33.043]], "at_a_height_of_0.0_ang": ["Si 0.000 0.000 0.000", "Cu -1.259 0.727 -2.058", "Cu 1.255 2.186 0.000", "Cu -1.259 0.727 2.058", "Cu 0.000 -1.454 -2.058", "Cu 2.520 -0.006 0.000", "Cu 0.000 -1.454 2.058", "Cu 1.259 0.727 -2.058", "Cu 1.259 0.727 2.058", "Cu -1.265 -2.179 0.000", "Cu 1.265 -2.179 0.000", "Cu -2.520 -0.006 0.000", "Cu -1.255 2.186 0.000", "Cu -2.543 -1.468 -2.083", "Cu -2.543 -1.468 2.083", "Cu 2.543 -1.468 -2.083", "Cu 2.543 -1.468 2.083", "Cu 0.000 2.936 -2.083", "Cu 0.000 2.936 2.083", "Cu 3.786 2.186 0.000", "Cu 0.000 -4.371 0.000", "Cu -3.786 2.186 0.000", "Cu 3.791 0.727 -2.073", "Cu 3.791 0.727 2.073", "Cu -2.525 2.920 -2.073", "Cu -2.525 2.920 2.073", "Cu -1.266 -3.646 -2.073", "Cu -1.266 -3.646 2.073", "Cu 1.266 -3.646 -2.073", "Cu 1.266 -3.646 2.073"], "at_the_reference": ["Si 0.000 0.000 0.000", "Cu 1.259 2.181 0.000", "Cu 2.519 0.000 0.000", "Cu -1.259 -2.181 0.000", "Cu 1.259 -2.181 0.000", "Cu -2.519 0.000 0.000", "Cu -1.259 2.181 0.000", "Cu 1.259 0.727 -2.061", "Cu -1.259 -0.727 2.061", "Cu 1.259 -0.727 2.061", "Cu 0.000 -1.454 -2.061", "Cu 0.000 1.454 2.061", "Cu -1.259 0.727 -2.061", "Cu 2.540 1.466 2.080", "Cu -2.540 -1.466 -2.080", "Cu 0.000 -2.933 2.080", "Cu 2.540 -1.466 -2.080", "Cu -2.540 1.466 2.080", "Cu 0.000 2.933 -2.080", "Cu -3.790 -0.727 2.067", "Cu 2.525 2.919 -2.067", "Cu -2.525 -2.919 2.067", "Cu 3.790 0.727 -2.067", "Cu -1.265 -3.646 -2.067", "Cu 2.525 -2.919 2.067", "Cu 1.265 -3.646 -2.067", "Cu 3.790 -0.727 2.067", "Cu -3.790 0.727 -2.067", "Cu -1.265 3.646 2.067", "Cu -2.525 2.919 -2.067"]}, "run_times": ["r²SCAN relaxation of the perfect crystal, in the DFT code (1 atoms): 12 s on 8 vCPUs (AMD EPYC).", "r²SCAN relaxation of a fault, with single points of it and of the perfect crystal, in the DFT code, in which at least one calculation stopped for want of memory (16 atoms): 551 s on 16 vCPUs (AMD EPYC).", "a search of a guest's sites and forms on the learned potential PET-MAD (192 atoms): 85 s on 16 vCPUs (AMD EPYC).", "r²SCAN runs of the wide cell without a guest, in the DFT code, 2 runs (192 atoms): 56 to 359 s each on 16 vCPUs (AMD EPYC).", "r²SCAN relaxation and single point of a guest at one site, in the DFT code, 5 runs (192 atoms): 1,556 to 1,789 s each on 16 vCPUs (AMD EPYC).", "PBEsol search for the perfect crystal's volume, in the DFT code (1 atoms): 4 s on 8 vCPUs (AMD EPYC).", "PBEsol single points on r²SCAN's structures, in the DFT code, 3 runs (192 atoms): 585 to 660 s each on 16 vCPUs (AMD EPYC).", "RPBE search for the perfect crystal's volume, in the DFT code (1 atoms): 6 s on 8 vCPUs (AMD EPYC).", "RPBE single points on r²SCAN's structures, in the DFT code, 3 runs (192 atoms): 453 to 634 s each on 16 vCPUs (AMD EPYC)."]}